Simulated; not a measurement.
{"step": "SiHF* → SiF* + H*", "face": "C54-TiSi₂(111)", "about": "Part of a network of reactions for the thermal atomic layer deposition of TiSi2 on itself. The slab was cut from the crystal at rev-vdW-DF2's lattice (a = 4.805, b = 8.267, c = 8.541 Å), and is 6.9 Å thick, with its lowest 42% of atoms held and Si outermost. In rev-vdW-DF2 it had the lowest surface energy of 26 endings of 9 low-index faces that aren't polar, each in its smallest cell, at chemical potentials midway between those of the film's equilibria with its two neighbouring solids. In rev-vdW-DF2's tests of this slab with Cl, CO and an adatom, a finer k-mesh than the energies' moved an energy of adsorption by up to 0.01 eV (1.1%), a wider cell (where the site was the same) by 0.006 eV (0.5%), and more held layers by 0.04 eV (3.5%), where the percentages are of those energies' mean size. The film is taken to be this form of the crystal, though it may grow in another, or be amorphous.", "method": "Plane-wave PAW DFT in our DFT code. rev-vdW-DF2 made the structures and vibrations, from starts that learned potentials proposed, and r²SCAN+rVV10, optB88-vdW and RPBE are single points on those structures. optB88-vdW is close kin to rev-vdW-DF2, so their agreement shows little, and RPBE has no dispersion, so it binds large fragments too weakly. A star marks what is adsorbed. Each fragment is alone in its cell on a clean face, where a film that grows is crowded and rough. Energies are electronic, with no zero-point energy unless they say so. The slab is Ti24Si48, with its lowest 30 atoms held, in a cell of 1.36 nm² by 22.5 Å, with a dipole correction. Its k-mesh is 2×2 shifted for structures and 3×3 for energies, which are extrapolated from a Gaussian smearing of 0.2 eV. Each energy had a search for lower electronic states. rev-vdW-DF2's also tested for a magnet, and the other methods have spin only where it found one. Wavenumbers are with the slab held still, so by the reduced mass the stretch of a bond to one of its atoms is too low, by up to about half where that atom is much the lighter. Reactants and products are each at their lowest found, and apart, from runs that aren't among those timed here. Atoms count as bonded within 1.22 times the sum of their covalent radii plus 0.1 Å, and hollows of different stacking aren't told apart.", "search": "The learned potential PET-MAD began 18 scans and 40 guesses with the bonds half made, and refined the lowest, which it also tried at 24 other places. Another learned potential climbed from 32 copies of the lowest tops. DFT tried 4 of the lowest paths, and a lower one may exist. Moves between sites and conformers are taken to be faster than the step. One calculator jumped between all these structures, which is the likely cause of any warning on its trajectory's energy.", "known_errors": ["Against 15 barriers of small molecules on Ru, Rh, Ir and NiAl, derived from measurements (three are those of functionals that match molecular beams, one of them RPBE), the mean absolute error was 0.41 eV (46% of the mean size) in rev-vdW-DF2, 0.50 (55%) in r²SCAN+rVV10, 0.35 (39%) in optB88-vdW and 0.16 (18%) in RPBE. On average rev-vdW-DF2 put the 7 from the gas 0.56 eV (77%) too low, the 5 splittings on the surface 0.29 eV (31%) too low and the 3 recombinations 0.28 eV (22%) too high. In rev-vdW-DF2, 29 differences between them of over 0.2 eV (0.87 on average) were 58% off, and 86% had the right sign. So rev-vdW-DF2 missed our pass mark (0.2 eV and 25%, with differences under 50% off and 85% right in sign). RPBE met it. Trends between faces are barely tested. No measured case had a halogen, a precursor or a large ligand, or was on Mo or a silicide.", "A random 162 steps were searched again on PET-MAD alone, about three times as hard and from another seed. In rev-vdW-DF2 its top was over 0.1 eV lower (about 14% of a typical barrier) in 24, and that much higher in 11. Only 10 of the lower ones were converged saddles that lead to the products, and those were at most 0.5 eV lower.", "As a test of the program alone, VASP made r²SCAN+rVV10 single points on the same structures for 1099 steps of smaller fragments without spin. Its barriers differed from our DFT code's by a mean 0.004 eV (0.6% of their mean size), and by at most 0.03."], "outcome": "The top is a saddle that was converged on DFT's forces, with a negative curvature along its mode. DFT relaxations from its two sides gave the structures before and after it. Those could stop at 0.05 eV/Å, so either may be a shelf and no true minimum.", "top_above_the_reactants_eV": {"rev-vdW-DF2": 0.58, "r²SCAN+rVV10": 0.6, "optB88-vdW": 0.63, "RPBE": 0.58, "range": "0.05 eV, 8% of their mean size (0.05 eV without RPBE)"}, "reaction_energy_eV": {"rev-vdW-DF2": 0.11, "r²SCAN+rVV10": 0.19, "optB88-vdW": 0.21, "RPBE": 0.27, "range": "0.16 eV, 82% of their mean size (0.10 eV without RPBE)", "signs": "agree"}, "rates": {"about": "By transition-state theory, at kT/h over the highest in free energy of the top and the two sides, with no tunnelling, diffusion or count of equivalent paths. Where two fragments meet, a constant is per site, and is to be multiplied by both coverages. The adsorbate's atoms vibrate harmonically on a rigid slab, with imaginary modes and those under 50 cm⁻¹ raised to that, which understates the entropy of what is loosely bound.", "°C": [200, 300, 400], "forward": {"rev-vdW-DF2_zero_point_change_to_the_top_eV": -0.07, "rev-vdW-DF2_prefactor_over_the_top_at_300_°C_per_s": "1.6e+12", "log10_rate_constant_per_s": {"rev-vdW-DF2": [6.7, 7.7, 8.4], "r²SCAN+rVV10": [6.5, 7.5, 8.3], "optB88-vdW": [6.1, 7.2, 8.0], "RPBE": [6.7, 7.7, 8.4], "range": [0.6, 0.5, 0.4], "range_without_RPBE": [0.6, 0.5, 0.4]}}, "backward": {"rev-vdW-DF2_zero_point_change_to_the_top_eV": -0.05, "rev-vdW-DF2_prefactor_over_the_top_at_300_°C_per_s": "6.3e+12", "log10_rate_constant_per_s": {"rev-vdW-DF2": [8.3, 9.1, 9.7], "r²SCAN+rVV10": [8.9, 9.6, 10.1], "optB88-vdW": [8.7, 9.5, 10.0], "RPBE": [9.9, 10.4, 10.8], "range": [1.6, 1.3, 1.1], "range_without_RPBE": [0.6, 0.5, 0.4]}}}, "in_rev-vdW-DF2": {"apart": {"SiHF*": "Si to 2 Si and 1 Ti", "SiF*": "Si to 3 Si and 2 Ti", "H*": "H to 1 Si and 1 Ti"}, "along_the_path": {"before": {"eV_against_the_top_on_the_structures_mesh": 0.0, "parting_Si2–H3_Å": 1.71, "bonded": "Si to 3 Si and 1 Ti; H to 1 Ti"}, "top": {"eV_against_the_top_on_the_structures_mesh": 0.0, "parting_Si2–H3_Å": 1.85, "bonded": "Si to 3 Si and 1 Ti; H to 1 Ti"}, "after": {"eV_against_the_top_on_the_structures_mesh": -0.19, "parting_Si2–H3_Å": 2.84, "bonded": "Si to 3 Si and 1 Ti; H to 1 Si and 1 Ti"}}, "at_the_top": {"bonds_to_the_slab_Å": {"Si2–Si(s)": [2.36, 2.44, 2.44], "Si2–Ti(s)": [2.63], "H3–Ti(s)": [1.82]}, "own_bonds_Å": {"F1–Si2": 1.63, "Si2–H3": 1.85}, "bader_charge_e": -0.41, "bader_charges_e": {"F1": -0.86, "Si2": 0.86, "H3": -0.41}, "work_function_eV": {"clean": 4.68, "with_it": 4.96}, "d_band_centre_of_the_bonded_atoms_when_clean_eV": 1.13, "largest_move_of_a_slab_atom_Å": 0.9, "wavenumbers_cm-1": "117i 101 155 240 274 356 536 793 1468", "structure_Å": "F1 0.00 0.00 2.59; Si2 0.26 0.43 1.04; H3 -1.51 -0.06 0.80; Ti(s) -1.47 0.48 -0.94; Si(s) 0.45 -1.12 -0.84; Si(s) -0.08 2.61 0.20; Si(s) 2.45 -0.38 0.35"}}, "notes_on_the_results": {"doubts": ["The top moves an atom of the slab by 0.9 Å, so it doesn't simply lie on the face as that was cut."]}, "run_times": ["a search for a fragment's poses with the learned potential PET-MAD (75 atoms): 115 s on 16 vCPUs (AMD EPYC).", "a search for a step's saddles with the learned potential PET-MAD (75 atoms): 758 s on 16 vCPUs (AMD EPYC).", "rev-vdW-DF2 search for a saddle and its ends in our DFT code, with the learned potential PET-MAD choosing the steps, 2 runs (75 atoms): 286 to 717 s each on 16 vCPUs (AMD EPYC).", "rev-vdW-DF2 relaxation of a slab in our DFT code (72 atoms): 25 s on 16 vCPUs (AMD EPYC).", "rev-vdW-DF2 single point on a slab in our DFT code, with a search for lower electronic states, 3 runs (72 to 75 atoms): 15 to 267 s each on 16 vCPUs (AMD EPYC).", "r²SCAN+rVV10 single point on a slab in our DFT code, with a search for lower electronic states, 2 runs (72 to 75 atoms): 68 to 114 s each on 16 vCPUs (AMD EPYC).", "optB88-vdW single point on a slab in our DFT code, with a search for lower electronic states, 2 runs (72 to 75 atoms): 23 to 45 s each on 16 vCPUs (AMD EPYC).", "RPBE single point on a slab in our DFT code, with a search for lower electronic states, 2 runs (72 to 75 atoms): 26 to 31 s each on 16 vCPUs (AMD EPYC).", "searches for saddles and their ends with a learned potential, and not DFT (75 atoms): 25 s on one shared H100.", "rev-vdW-DF2 force constants of an adsorbate by finite differences in our DFT code (75 atoms): 253 s on 16 vCPUs (AMD EPYC)."]}